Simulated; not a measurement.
{"material": "amorphous SiO₂/largely crystalline HfO₂ with an oxide layer of Lu", "family": "dipole layers between amorphous silica and largely crystalline hafnia", "design": {"dopant": "Lu", "codopant": null, "share": 50}, "added_cations_1e14_per_cm2": {"Lu": 7.26}, "method": "Learned potentials made this structure. NEP89 quenched the two films, and PET-MAD relaxed them, and then, with every mass set to 25 u, melted the middle of the stack at 5000 K, held it at 3200 K for 4.5 ps, cooled it to 1400 K in 9 ps and then to 100 K, and relaxed it. r²SCAN at 500 eV (PAW, Γ point, dipole correction) then relaxed it for up to 12 steps, towards 0.12 eV/Å. Atoms tagged 0 stayed where the potentials put them, and those tagged 2 moved as one body. The undoped stacks' and crystalline oxides' values were calculated beforehand in the DFT code, with the same PAW files. A threshold shift is the vacuum step of a blank, which is the same stack with a layer of HfO₂, less this stack's.", "check_against_measurements": "This method missed its check: for six elements, differences between mean shifts were 0.32 V off, where 0.25 was allowed and predicting no change gives 0.44. That supports a large change's direction, and not its size. The other quantities are unchecked. No measured shift was compared for Lu.", "limits": "There is no silicon channel, gate metal or fixed charge, and the layer was put at the interface by hand. The potentials have no explicit long-range electrostatics. PET-MAD's energies favour large dipoles more than r²SCAN's do, so it probably exaggerates differences between layers. The slab's free faces can set its gap. The melt's height is fixed by an assumed volume for each oxide, which the added thickness mostly repeats.", "note": "This is one small glass. Its step scatters from glass to glass by 0.6 to 1.2 V, depending on the layer, so only the mean of many is a prediction. A state's shares are as the DFT code divides it among the atoms, and another division would give other shares.", "zero_of_the_shifts": "The blank only adds HfO₂ to HfO₂, which should shift nothing, yet its vacuum step lies 0.26 ± 0.05 V from that of the stack with no layer, for an unknown cause. So the zero of these shifts is unsure by about that much, and those from the blank were mostly more negative than the measured ones. This layer's mean shift is negative from the blank and positive from the stack with no layer, so the calculation doesn't show which way it moves a threshold.", "threshold_shift_of_all_cells_V": {"mean": -0.252, "standard_error": 0.076, "cells": 128, "mean_from_the_stack_with_no_layer": 0.013}, "r2SCAN": {"vacuum_step_hafnia_less_silica_eV": -1.999, "slab_gap_eV": 3.824, "highest_filled_state_shares": {"Si": 0.02, "O": 0.93, "Hf": 0.02, "Lu": 0.03}, "lowest_empty_state_shares": {"Si": 0.0, "O": 0.4, "Hf": 0.6, "Lu": 0.0}, "threshold_shift_V": 0.086, "largest_force_left_eV_per_angstrom": 0.109, "dopants": {"Lu": {"effective_coordination_number": 5.61, "oxygen_bond_angstrom": 2.234, "share_of_its_oxygens_on_Si": 0.47, "share_of_its_oxygens_on_Hf": 0.62}}, "Si_O_Si_bridges": 39, "oxygens_on_one_Si": 18, "O_O_bonds": 0}, "structure_from_the_learned_potentials": {"cell_angstrom": [10.5, 10.5, 29.0], "elements": "Si Si O O O O Si Si O Si Si Si O O Si O O O O O Si Si Si O Si Si O O Si Si O Si O O O O O Si Si O O O O O O O O O O O Si O Si O O O Si O O O Si O O O O O O O O Si Si O O O O O O O O Hf Hf O Hf Hf O O Hf O O Hf Hf O O O Hf O O O O O O O Hf O O Hf Hf Hf Hf O O Hf Hf O O O Hf Hf O O O O O O Hf O O Hf Hf O O O O Hf O O Hf O O O Hf O Hf O O Lu Lu O Lu O Lu O Lu O O Lu O O Lu Lu O O O O", "tags": "01010001011101111101010101100000111011110001101110110101101000011001101012222211222222211221121212121111111222211221222111212212121221111122111111111111111111111111", "positions_angstrom": [[0.085, 1.847, 6.275], [1.182, 8.281, 9.345], [5.733, 1.923, 8.937], [9.333, 2.608, 12.499], [9.48, 2.924, 5.643], [9.494, 8.159, 6.215], [8.336, 3.964, 6.27], [8.84, 1.167, 13.017], [6.788, 7.422, 5.985], [4.245, 3.319, 11.381], [5.449, 0.993, 10.297], [0.338, 9.885, 14.824], [6.843, 3.628, 5.696], [3.766, 8.972, 12.419], [3.584, 9.186, 10.846], [3.402, 3.186, 12.751], [3.744, 6.14, 13.082], [8.852, 0.206, 11.722], [8.656, 5.58, 6.166], [5.638, 7.73, 17.88], [0.212, 9.227, 6.566], [9.757, 3.953, 11.651], [4.4, 2.756, 8.542], [8.787, 7.137, 13.465], [8.275, 7.118, 6.646], [8.847, 7.834, 9.605], [1.958, 9.116, 10.498], [4.267, 8.167, 5.203], [3.259, 9.254, 5.954], [3.869, 7.798, 8.322], [1.657, 8.867, 5.842], [5.261, 3.991, 5.957], [5.08, 4.692, 11.383], [8.035, 7.4, 10.9], [7.429, 1.213, 13.852], [4.216, 2.88, 5.332], [4.061, 0.188, 10.343], [5.895, 8.128, 16.186], [5.204, 5.503, 12.803], [3.605, 3.169, 9.897], [1.594, 2.156, 5.726], [10.28, 0.24, 6.079], [2.362, 7.375, 8.75], [4.444, 8.175, 9.813], [9.98, 0.437, 13.954], [8.092, 7.309, 8.267], [8.48, 1.505, 9.378], [1.748, 0.079, 15.227], [5.343, 2.062, 11.581], [3.715, 9.208, 7.524], [7.983, 6.484, 12.222], [8.787, 9.432, 9.449], [5.203, 6.975, 5.882], [8.522, 5.01, 11.84], [8.313, 3.641, 7.851], [7.119, 9.163, 16.086], [8.236, 0.186, 10.246], [0.012, 2.103, 7.876], [10.405, 7.39, 9.828], [4.516, 6.73, 7.322], [3.172, 1.799, 6.003], [5.078, 5.465, 5.257], [3.427, 1.845, 7.614], [0.632, 4.532, 12.228], [9.847, 3.579, 10.042], [3.462, 0.288, 5.446], [4.916, 3.97, 7.569], [5.859, 0.622, 17.766], [6.649, 10.478, 10.472], [9.313, 2.744, 8.744], [9.964, 3.669, 15.677], [0.502, 9.185, 8.184], [8.275, 2.488, 20.104], [4.39, 4.302, 21.984], [1.914, 2.546, 23.742], [4.723, 6.051, 23.796], [9.972, 2.544, 23.796], [1.914, 6.049, 23.742], [3.003, 2.539, 20.132], [9.668, 7.218, 15.187], [3.28, 9.548, 22.269], [7.163, 9.55, 23.74], [5.868, 7.797, 23.37], [0.616, 4.294, 23.371], [4.39, 0.799, 21.985], [1.862, 7.799, 21.783], [0.615, 7.795, 23.37], [0.583, 5.813, 19.325], [8.415, 7.859, 18.414], [0.618, 0.794, 23.371], [8.531, 9.547, 22.268], [6.419, 6.529, 12.639], [8.289, 5.978, 20.102], [9.642, 0.796, 21.984], [1.623, 5.936, 16.845], [7.113, 7.795, 21.783], [8.431, 0.728, 18.154], [1.914, 9.546, 23.742], [0.498, 9.601, 19.386], [7.164, 6.05, 23.743], [5.763, 6.098, 19.919], [3.113, 0.996, 17.898], [4.371, 6.056, 18.466], [2.882, 6.151, 15.43], [0.834, 8.417, 14.341], [9.285, 5.978, 18.275], [6.836, 4.265, 19.68], [3.279, 6.051, 22.269], [5.865, 0.797, 23.371], [4.722, 9.547, 23.795], [7.16, 2.546, 23.74], [9.509, 9.477, 18.155], [6.878, 0.756, 19.63], [9.973, 6.045, 23.793], [1.863, 4.298, 21.786], [3.115, 5.964, 20.149], [8.529, 2.544, 22.27], [8.53, 6.046, 22.268], [4.72, 2.551, 23.797], [8.263, 9.608, 20.125], [0.623, 1.213, 17.82], [5.79, 2.549, 19.566], [9.64, 4.293, 21.985], [5.615, 4.601, 17.793], [3.28, 2.55, 22.268], [7.112, 0.797, 21.784], [8.416, 6.299, 16.448], [5.865, 4.299, 23.372], [1.931, 1.699, 16.232], [7.11, 4.299, 21.786], [5.667, 4.388, 13.943], [1.863, 0.8, 21.784], [9.641, 7.796, 21.981], [6.891, 7.894, 19.733], [5.722, 9.538, 19.81], [10.498, 4.324, 17.2], [1.819, 0.891, 19.559], [6.307, 2.59, 15.949], [4.391, 7.799, 21.982], [9.972, 9.545, 23.795], [9.513, 2.529, 18.386], [9.802, 9.522, 16.072], [1.856, 4.237, 19.744], [2.984, 9.652, 19.972], [0.449, 5.738, 15.11], [5.271, 2.354, 14.049], [1.648, 7.792, 19.64], [0.492, 2.751, 19.734], [3.298, 7.985, 14.236], [3.688, 2.347, 15.608], [6.901, 4.839, 15.768], [2.895, 7.407, 17.925], [7.552, 0.804, 16.034], [4.467, 8.927, 15.883], [8.201, 4.182, 18.18], [2.052, 4.692, 13.7], [8.76, 4.275, 14.851], [2.844, 4.556, 17.934], [4.833, 2.517, 17.542], [4.296, 9.616, 18.125], [0.965, 3.167, 15.118], [0.201, 7.363, 17.311], [9.295, 2.272, 16.304], [5.867, 6.724, 15.446]]}, "structure_after_r2SCAN": {"cell_angstrom": [10.5, 10.5, 29.0], "elements": "Si Si O O O O Si Si O Si Si Si O O Si O O O O O Si Si Si O Si Si O O Si Si O Si O O O O O Si Si O O O O O O O O O O O Si O Si O O O Si O O O Si O O O O O O O O Si Si O O O O O O O O Hf Hf O Hf Hf O O Hf O O Hf Hf O O O Hf O O O O O O O Hf O O Hf Hf Hf Hf O O Hf Hf O O O Hf Hf O O O O O O Hf O O Hf Hf O O O O Hf O O Hf O O O Hf O Hf O O Lu Lu O Lu O Lu O Lu O O Lu O O Lu Lu O O O O", "tags": "01010001011101111101010101100000111011110001101110110101101000011001101012222211222222211221121212121111111222211221222111212212121221111122111111111111111111111111", "positions_angstrom": [[0.085, 1.847, 6.275], [1.201, 8.302, 9.344], [5.733, 1.923, 8.937], [9.454, 2.687, 12.371], [9.48, 2.924, 5.643], [9.494, 8.159, 6.215], [8.336, 3.964, 6.27], [9.024, 1.235, 12.886], [6.788, 7.422, 5.985], [4.347, 3.386, 11.336], [5.497, 1.006, 10.29], [0.565, 10.007, 14.671], [6.843, 3.628, 5.696], [3.865, 9.053, 12.365], [3.624, 9.23, 10.798], [3.531, 3.295, 12.717], [3.885, 6.231, 12.947], [9.007, 0.212, 11.641], [8.656, 5.58, 6.166], [5.925, 7.864, 17.738], [0.212, 9.227, 6.566], [9.851, 4.05, 11.548], [4.4, 2.756, 8.542], [8.939, 7.237, 13.372], [8.275, 7.118, 6.646], [8.863, 7.904, 9.558], [1.998, 9.15, 10.478], [4.267, 8.167, 5.203], [3.259, 9.254, 5.954], [3.869, 7.798, 8.322], [1.657, 8.867, 5.842], [5.261, 3.991, 5.957], [5.237, 4.726, 11.307], [8.055, 7.543, 10.873], [7.626, 1.275, 13.737], [4.216, 2.88, 5.332], [4.096, 0.228, 10.309], [6.141, 8.225, 16.034], [5.341, 5.571, 12.708], [3.637, 3.215, 9.896], [1.594, 2.156, 5.726], [10.28, 0.24, 6.079], [2.362, 7.375, 8.75], [4.465, 8.192, 9.798], [10.21, 0.564, 13.81], [8.092, 7.309, 8.267], [8.452, 1.563, 9.414], [1.978, 0.191, 15.079], [5.414, 2.101, 11.551], [3.715, 9.208, 7.524], [8.093, 6.586, 12.156], [8.769, 9.495, 9.332], [5.203, 6.975, 5.882], [8.623, 5.116, 11.753], [8.313, 3.641, 7.851], [7.368, 9.242, 15.872], [8.265, 0.203, 10.221], [0.012, 2.103, 7.876], [10.41, 7.448, 9.844], [4.516, 6.73, 7.322], [3.172, 1.799, 6.003], [5.078, 5.465, 5.257], [3.427, 1.845, 7.614], [0.735, 4.639, 12.094], [9.905, 3.646, 9.961], [3.462, 0.288, 5.446], [4.916, 3.97, 7.569], [6.156, 0.726, 17.61], [6.692, 10.499, 10.54], [9.313, 2.744, 8.744], [10.216, 3.762, 15.519], [0.502, 9.185, 8.184], [8.594, 2.594, 19.95], [4.715, 4.414, 21.815], [2.238, 2.658, 23.573], [5.047, 6.163, 23.627], [10.297, 2.656, 23.628], [2.238, 6.161, 23.574], [3.319, 2.649, 19.965], [9.89, 7.348, 15.044], [3.604, 9.66, 22.1], [7.487, 9.662, 23.572], [6.192, 7.909, 23.202], [0.941, 4.406, 23.203], [4.715, 0.911, 21.816], [2.187, 7.911, 21.614], [0.94, 7.907, 23.202], [0.893, 5.908, 19.125], [8.694, 7.981, 18.263], [0.943, 0.906, 23.203], [8.855, 9.659, 22.1], [6.539, 6.616, 12.603], [8.592, 6.091, 19.948], [9.967, 0.908, 21.815], [1.866, 6.034, 16.715], [7.437, 7.907, 21.615], [8.73, 0.831, 18.006], [2.238, 9.658, 23.573], [0.804, 9.717, 19.243], [7.489, 6.162, 23.574], [6.061, 6.215, 19.745], [3.387, 1.096, 17.75], [4.669, 6.169, 18.278], [3.137, 6.221, 15.327], [1.046, 8.53, 14.198], [9.556, 6.098, 18.115], [7.125, 4.378, 19.521], [3.604, 6.163, 22.1], [6.19, 0.909, 23.202], [5.046, 9.659, 23.627], [7.485, 2.658, 23.572], [9.817, 9.585, 18.014], [7.187, 0.867, 19.475], [10.298, 6.157, 23.625], [2.187, 4.41, 21.617], [3.435, 6.068, 19.979], [8.854, 2.656, 22.101], [8.854, 6.158, 22.1], [5.044, 2.663, 23.628], [8.58, 9.721, 19.97], [0.905, 1.306, 17.67], [6.108, 2.652, 19.422], [9.965, 4.405, 21.816], [5.904, 4.696, 17.651], [3.604, 2.662, 22.1], [7.437, 0.909, 21.616], [8.671, 6.399, 16.312], [6.189, 4.411, 23.204], [2.186, 1.805, 16.081], [7.435, 4.411, 21.617], [5.831, 4.481, 13.858], [2.187, 0.912, 21.615], [9.966, 7.908, 21.813], [7.179, 8.01, 19.574], [6.03, 9.658, 19.674], [10.77, 4.43, 17.031], [2.12, 0.999, 19.4], [6.579, 2.695, 15.813], [4.716, 7.911, 21.814], [10.297, 9.657, 23.627], [9.808, 2.64, 18.232], [10.037, 9.663, 15.928], [2.171, 4.344, 19.577], [3.292, 9.759, 19.819], [0.683, 5.879, 14.968], [5.496, 2.432, 13.933], [1.941, 7.896, 19.471], [0.802, 2.866, 19.565], [3.486, 8.068, 14.163], [3.958, 2.381, 15.483], [7.156, 4.92, 15.626], [3.175, 7.513, 17.768], [7.811, 0.893, 15.901], [4.713, 9.034, 15.764], [8.489, 4.29, 18.031], [2.177, 4.835, 13.535], [9.015, 4.37, 14.696], [3.136, 4.645, 17.766], [5.102, 2.623, 17.399], [4.592, 9.737, 17.989], [1.22, 3.273, 14.966], [0.466, 7.506, 17.174], [9.565, 2.371, 16.16], [6.068, 6.79, 15.367]]}, "run_times": ["melt and quench of 2 cells with the learned potential PET-MAD, 64 runs (164 atoms): 2,737 to 4,659 s each on 4 vCPUs (AMD EPYC, Intel Xeon).", "r²SCAN relaxation, 128 runs (164 atoms): 130 to 1,307 s each on 16 vCPUs (AMD EPYC, Intel Xeon).", "HSE06 single point, 4 runs (164 atoms): 473 to 563 s each on 16 vCPUs (AMD EPYC)."]}